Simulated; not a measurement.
{"formula": "NiZrSnSe3", "space_group": "Cmcm", "property": "Bader charges", "method": {"name": "r²SCAN+rVV10, with Bader's analysis of the density", "program": "our DFT code", "known_error": "In our tests on over 100 crystals, our DFT code's and VASP's mean charges of an element differed by 0.01 e in the median, and by about 0.3 e at most, in perchlorates, where our DFT code's match a calculation with all the electrons."}, "notes": ["A Bader charge is not an oxidation state: in a salt it's usually smaller, and in an alloy it also counts how the atoms share the space.", "Our own script averages the atoms' charges, and gives any maximum of the density on a bond between two like atoms of a non-metal or metalloid to those atoms.", "Electrons between the atoms, as in an electride, count as an atom's unless the density has a maximum there.", "The values leave out spin–orbit coupling."], "caution": "The crystal's structure or ground state is in some doubt; see the notes after the results.", "structure": {"cell": {"a": 3.736, "b": 13.976, "c": 10.132}, "sites": [["Ni", "4c", 0, 0.4416, 0.25], ["Zr", "4a", 0, 0, 0], ["Sn", "4c", 0, 0.7992, 0.25], ["Se", "4c", 0, 0.0584, 0.25], ["Se", "8f", 0, 0.3624, 0.039]], "relaxed_in": "r²SCAN+rVV10", "starting_structure": "a calculated one from the Alexandria database"}, "values": {"mean_charges_e": {"Ni": 0.06, "Zr": 1.92, "Sn": 0.8, "Se": -0.93}, "mean_basin_volumes_Å3": {"Ni": 12.7, "Zr": 13.3, "Sn": 24.8, "Se": 27.2}}, "ground_state": {"method": "r²SCAN+rVV10", "program": "our DFT code", "energy_above_hull_meV_per_atom": 89, "magnetic_order": "none"}, "notes_on_the_results": {"notes": ["The remaining notes are on the crystal's structure and ground state.", "The ground state's bands, in r²SCAN+rVV10, touch or overlap only slightly, and that functional can close a real gap."]}, "run_times": {"this_property": ["Our DFT code, r²SCAN+rVV10 single point with Bader charges (12 atoms, 432 k-points): 26 s on 16 vCPUs (Intel Xeon)."]}}